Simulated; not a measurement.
{"formula": "KH", "space_group": "Fm-3m", "property": "relaxed structure and ground state", "method": {"name": "PBE0", "program": "dft", "in_general": "The crystal is relaxed with density functional theory in a plane-wave PAW code, using PBE0, a hybrid functional with a quarter of exact exchange, with spin. DFT starts from a learned potential's guess (PET-MAD or PET-OMat) where that lies near the starting structure, and from the starting structure too where the guess goes far. A few collinear magnetic orders are tried wherever a moment survives, and the relaxation keeps the starting symmetry unless such an order lowers it. All this is at 0 K, for perfectly ordered crystals, without zero-point energy, spin–orbit coupling, a Hubbard U or long-range dispersion forces. Here r²SCAN relaxes each crystal first and searches its magnetic orders. PBE0 then relaxes it again on a coarser k-mesh, and its energy is corrected to the usual mesh by the change that r²SCAN shows between the two. In HSE06, where we tested it, that leaves an error of about 2 meV per atom in an insulator, and up to 20 in a metal. Where both functionals give a crystal no moments and a gap of over 0.15 eV, and r²SCAN shows that the coarser mesh displaces its structure, that is corrected in the same way."}, "structure": {"cell": {"a": 5.673}, "sites": [["K", "4a", 0, 0, 0], ["H", "4b", 0.5, 0.5, 0.5]], "relaxed_in": "PBE0", "starting_structure": "a measured one from the Crystallography Open Database", "before_relaxation": {"space_group": "Fm-3m", "cell": {"a": 5.7}, "sites": [["K", "4a", 0, 0, 0], ["H", "4b", 0.5, 0.5, 0.5]]}}, "values": {"volume_Å3_per_atom": 22.82, "density_g_per_cm3": 1.46, "formation_energy_eV_per_atom": -0.237, "band_gap_eV": 5.21, "least_direct_gap_eV": 5.21, "magnetic_order": "none"}, "measured": ["Measured at an unlisted temperature: a = 5.700 Å (Wyckoff, Crystal Structures, volume 1, 1963; COD 9008653). The relaxed volume is 1.4% smaller."], "notes_on_the_results": {"notes": ["Relaxed KH: space group Fm-3m, 2 atoms in the primitive cell, 22.82 Å³ per atom, 1.46 g/cm³", "Neighbours: K has 6 H at 2.84 Å [KH₆ octahedron]. H has 6 K at 2.84 Å.", "Formation energy: −0.237 eV per atom, from bcc K (space group Im-3m) and H₂ molecules.", "Magnetism: no moments.", "r²SCAN had relaxed the crystal to 22.64 Å³ per atom.", "Band gap (PBE0): 5.21 eV, direct, at L. On this structure r²SCAN's gap is 3.88 eV, and direct."]}, "run_times": {"this_calculation": ["r²SCAN single point, 3 runs (2 atoms): from 2 s (9×9×9 k-mesh) to 3 s (6×6×6 k-mesh, spin-polarised) on 4 vCPUs (AMD EPYC), summing to 7 s.", "r²SCAN relaxation, 2 runs (2 atoms): 3 s (9×9×9 k-mesh, 2 steps) and 4 s (6×6×6 k-mesh, 4 steps) on 4 vCPUs (AMD EPYC).", "PBE0 relaxation (2 atoms, 4×4×4 k-mesh, 4 steps): 5 s on 16 vCPUs (Intel Xeon).", "r²SCAN single point with band energies, 2 runs (2 atoms, 6×6×6 k-mesh): 3 s (bands at 53 k-points) and 3 s (bands at 3 k-points) on 4 vCPUs (AMD EPYC).", "PBE0 single point with band energies (2 atoms, 5×5×5 k-mesh, bands at 1 k-point): 6 s on 16 vCPUs (AMD EPYC).", "Together these used 4.3 vCPU-minutes."]}}